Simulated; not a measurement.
{"formula": "LiSrSeBr", "space_group": "R-3m", "property": "refractive index and optical absorption", "method": {"name": "r²SCAN+rVV10 by independent particles, moved to HSE06's gap, without excitons, local fields, phonons or spin–orbit coupling", "program": "dft", "known_error": "In our tests on 54 crystals with direct gaps over 1.2 eV, it missed the refractive index measured below the gap by 3% on average, while Abbe numbers were about a quarter too high, and absorption near the edge was often only half the measured."}, "notes": ["Local fields would lower the index and the absorption most for light polarised perpendicular to its layers. In our tests on four layered semiconductors, that index less the one within the layers was 0.2 to 0.6 too high, so a large birefringence may be half the real one, and a small one many times too small or of the wrong sign.", "The remaining notes are on the crystal's structure and ground state.", "The gap in r²SCAN+rVV10 is typically 20 to 30% too narrow, by our tests."], "caution": "Some of these results are doubtful; see the notes after them.", "structure": {"cell": {"a": 4.388, "c": 40.044}, "sites": [["Li", "6c", 0, 0, 0.188], ["Sr", "6c", 0, 0, 0.4119], ["Se", "6c", 0, 0, 0.1241], ["Br", "6c", 0, 0, 0.2957]], "relaxed_in": "r²SCAN+rVV10", "starting_structure": "a calculated one from the Alexandria database"}, "values": {"refractive_index_at_long_wavelengths": 1.95, "electronic_permittivity": 3.8, "refractive_index_at_589_nm": 2.01, "refractive_index_at_589_nm_by_polarisation": {"across c": 2.02, "along c": 2.0}, "birefringence_at_long_wavelengths": 0.016, "birefringence_at_589_nm": 0.02, "abbe_number": 21, "onset_of_direct_absorption_at_1_per_μm_eV": 4.57, "onset_above_band_gap_eV": 0.25, "onset_of_direct_absorption_at_10_per_μm_eV": 4.93, "direct_absorption_at_589_nm_per_μm": 0, "efficiency_of_an_ideal_solar_cell_0.5_μm_thick_by_direct_absorption_percent": 0.0}, "ground_state": {"method": "r²SCAN+rVV10", "program": "dft", "energy_above_hull_meV_per_atom": 60, "magnetic_order": "none"}, "notes_on_the_results": {"notes": ["Every transition is moved up by 0.38 eV, which makes the least direct gap 4.54 eV, as in HSE06. The band gap in HSE06 is 4.32 eV, and without phonons nothing is absorbed between the two.", "The transition across r²SCAN+rVV10's least direct gap, at Γ, is allowed: its Kane energy 2|p|²/m is 6.59 eV, as a mean over polarisations (9.9 across c and 0.00 along c). That is summed over the 2 transitions within about 0.03 eV of the lowest. Another strong transition lies only 0.13 eV higher, and isn't counted.", "Some polarisation reaches 1 per μm at 4.55 eV, and at 4.69 eV all of them do, a spread of 0.14 eV. By axis, it is first reached at 4.55 eV across c and 4.69 eV along c.", "Up to 12 eV, the mean ε₂, smoothed by 0.1 eV, has peaks of 5.4 at 5.5 eV, 6.8 at 7.0 eV and 6.1 at 7.6 eV.", "Spin–orbit coupling, which is left out, narrows the least direct gap by 0.14 eV, and may move the onsets by as much.", "The onsets share the error of HSE06's gap. In our tests on crystals other than halides to which it gave 4 to 6 eV, HSE06 missed 14 measured band gaps by 0.4 eV on average, nearly always too narrow, and 28 edges of absorption by as much, either way."]}, "run_times": {"this_property": ["HSE06 single point with band energies (8 atoms, 25 k-points, bands at 3 k-points): 13 s on 16 vCPUs (Intel Xeon).", "r²SCAN+rVV10 single point with independent-particle optics (8 atoms, 100 k-points, 87 bands, k·p interpolation between the k-points): 57 s on 4 vCPUs (Intel Xeon).", "r²SCAN+rVV10 single point with independent-particle optics (8 atoms, 100 k-points, 1 k-point for the optics, 30 empty bands): 29 s on 4 vCPUs (Intel Xeon).", "Together these used 9.2 vCPU-minutes."]}}